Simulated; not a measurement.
{"formula": "La2PtCu", "space_group": "Pmc2_1", "property": "electric field gradients and quadrupole couplings", "method": {"name": "r²SCAN", "program": "dft", "known_error": "These runs use's own PAW data, which differ from the ground state's."}, "notes": ["The gradients are for atoms at rest. Vzz is the tensor's principal value of largest size. A coupling is the size of eQVzz/h, for the isotope's tabulated quadrupole moment Q (Stone, IAEA, INDC(NDS)-0833, 2021). A site's number counts its element's sites in the structure's order.", "Spin–orbit coupling is left out, which can move the gradients at and beside Pt. In our tests it moved some heavy elements' by next to nothing, and Bi's in Bi₂Se₃ by over half.", "We haven't compared a gradient at Pt with measurement, so the known error doesn't cover it."], "caution": "Some of these results are doubtful; see the notes after them.", "values": {"sites": {"La1": {"Vzz_1e21_V_per_m2": -7.58, "asymmetry": 0.87, "isotope": "139La", "quadrupole_coupling_size_MHz": 37.7, "highest_NQR_line_MHz": 7.43}, "La2": {"Vzz_1e21_V_per_m2": 11.4, "asymmetry": 0.36, "isotope": "139La", "quadrupole_coupling_size_MHz": 56.6, "highest_NQR_line_MHz": 12.0}, "Pt": {"Vzz_1e21_V_per_m2": -21.6, "asymmetry": 0.92, "Vzz_axis": "along a"}, "Cu": {"Vzz_1e21_V_per_m2": -3.99, "asymmetry": 0.82, "isotope": "63Cu", "quadrupole_coupling_size_MHz": 21.2, "highest_NQR_line_MHz": 11.8}}}, "structure": {"cell": {"a": 4.594, "b": 5.777, "c": 7.576}, "sites": [["La", "2a", 0, 0.1222, 0], ["La", "2b", 0.5, 0.3875, 0.3701], ["Pt", "2a", 0, 0.3783, 0.6459], ["Cu", "2b", 0.5, 0.1188, 0.7216]], "relaxed_in": "r²SCAN", "starting_structure": "a calculated one from the Open Quantum Materials Database"}, "ground_state": {"method": "r²SCAN", "program": "dft", "energy_above_hull_meV_per_atom": 13, "magnetic_order": "none"}, "notes_on_the_results": {"notes": ["By Löwdin's projections in the DFT code, Pt's d orbitals hold 9.01 electrons, and dxy + dx²−y² − (dxz + dyz)/2 − dz² is +0.01, with z along the axis of Vzz. These counts move charge from anions to cations, so they compare only between sites with like neighbours, and to about 0.03 electron. A positive imbalance makes Vzz more positive, but uneven p orbitals, which aren't counted, often outweigh it.", "The gradient at Pt is what is left of large parts that cancel.", "At La1, La2 and Cu, a coarser mesh of k-points may change the gradient by up to a quarter, or by 0.04 × 10²¹ V/m² where it is small.", "Where the asymmetry is near 1, Vzz's sign and axis say little."]}, "run_times": {"this_property": ["r²SCAN single point with electric field gradients (8 atoms, 1,944 k-points): 40 s on 16 vCPUs (AMD EPYC).", "r²SCAN single point with electric field gradients on a coarser k-mesh as a check (8 atoms, 980 k-points): 60 s on 4 vCPUs (Intel Xeon).", "r²SCAN single point (8 atoms, 480 k-points): 73 s on 4 vCPUs (AMD EPYC).", "Together these used 20 vCPU-minutes."]}}